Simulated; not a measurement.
{"formula": "Pb5Ti5O14", "space_group": "P1", "property": "relaxed structure and formation energy", "method": {"name": "r²SCAN", "program": "dft", "known_error": "On oxides and halides in our tests, it missed measured formation enthalpies by 0.07 eV per atom and volumes by 1% on average. Its competing phases and elements may have used any of our builds. Put on one zero, their energies agreed within 0.13 meV per atom in nine of ten, but about one magnetic run in fifty ended in another state."}, "notes": ["A learned potential took the relaxation's first steps, and DFT finished it. No distortion of lower symmetry was looked for, except any that an order of spins or orbitals brings, so the crystal may be unstable against one.", "The values with spin–orbit coupling rest on a further run, with no atom moved. All the others leave it out. In our tests on four compounds of Pb, formation energies lay 0.12 eV per atom below measured enthalpies on average without the coupling, and 0.03 below with it.", "The hull is built from a list of measured and predicted phases of these elements, in the same method. Most of those were relaxed by a learned potential and then loosely by DFT, which in a few left the potential's cell as it was.", "In our tests the cohesive energies of 22 transition metals missed by 0.4 eV per atom on average, and a compound carries its elements' errors in proportion.", "Without spin–orbit coupling, which lowers free atoms of Tl, Pb, Bi and Po, the cohesive energy is too high.", "A label such as Pb1 counts that element's sites, in the structure's order.", "The formation energy is relative to fcc Pb, ω-Ti (lower in r²SCAN than its usual form) and O₂ molecules.", "Our list of phases has no other structure of this formula, so none was compared.", "The relaxed crystal is itself among the listed phases, one from the Materials Project."], "caution": "Some of these results are doubtful; see the notes after them.", "structure": {"cell": {"a": 6.003, "b": 7.093, "c": 8.505, "alpha": 77.42, "beta": 72.6, "gamma": 82.58}, "sites": [["Pb", "1a", 0, 0, 0], ["Pb", "1a", 0.1799, 0.8269, 0.6375], ["Pb", "1a", 0.4112, 0.6271, 0.2199], ["Pb", "1a", 0.6113, 0.429, 0.8156], ["Pb", "1a", 0.8039, 0.2216, 0.4088], ["Ti", "1a", 0.0509, 0.5223, 0.0145], ["Ti", "1a", 0.226, 0.3504, 0.602], ["Ti", "1a", 0.4351, 0.1352, 0.2098], ["Ti", "1a", 0.6155, 0.9598, 0.7982], ["Ti", "1a", 0.8335, 0.7419, 0.4054], ["O", "1a", -0.0089, 0.2037, 0.6751], ["O", "1a", -0.0026, 0.6831, 0.1817], ["O", "1a", 0.0916, 0.5857, 0.4852], ["O", "1a", 0.1903, 0.4918, 0.7851], ["O", "1a", 0.2039, 0.9879, 0.285], ["O", "1a", 0.3009, 0.3761, 0.0868], ["O", "1a", 0.3989, 0.2881, 0.3832], ["O", "1a", 0.4219, 0.7766, 0.8882], ["O", "1a", 0.4803, 0.1863, 0.6861], ["O", "1a", 0.6016, 0.0802, 0.9836], ["O", "1a", 0.6103, 0.5847, 0.4809], ["O", "1a", 0.6917, 0.9776, 0.2868], ["O", "1a", 0.7962, 0.8851, 0.5879], ["O", "1a", 0.7973, 0.3976, 0.0805]], "relaxed_in": "r²SCAN", "before_relaxation": {"source": "a calculated one from the Alexandria database", "space_group": "P1", "cell": {"a": 6.235, "b": 7.283, "c": 8.485, "alpha": 78, "beta": 73.2, "gamma": 79.54}, "sites": [["Pb", "1a", 0, 0, 0], ["Pb", "1a", 0.1768, 0.829, 0.6406], ["Pb", "1a", 0.4082, 0.6278, 0.222], ["Pb", "1a", 0.6076, 0.4282, 0.8184], ["Pb", "1a", 0.8014, 0.2201, 0.41], ["Ti", "1a", 0.0532, 0.5238, 0.0154], ["Ti", "1a", 0.2265, 0.3551, 0.6013], ["Ti", "1a", 0.4391, 0.1375, 0.2104], ["Ti", "1a", 0.6147, 0.9638, 0.7978], ["Ti", "1a", 0.8358, 0.7435, 0.4052], ["O", "1a", 0.004, 0.2178, 0.6697], ["O", "1a", 0.0041, 0.6911, 0.1775], ["O", "1a", 0.097, 0.5913, 0.4821], ["O", "1a", 0.1938, 0.5012, 0.7834], ["O", "1a", 0.2203, 0.9988, 0.2814], ["O", "1a", 0.3059, 0.379, 0.0853], ["O", "1a", 0.4067, 0.2949, 0.3814], ["O", "1a", 0.4363, 0.7866, 0.8843], ["O", "1a", 0.4828, 0.1926, 0.6862], ["O", "1a", 0.6114, 0.084, 0.9821], ["O", "1a", 0.6275, 0.5927, 0.4755], ["O", "1a", 0.6958, 0.981, 0.2881], ["O", "1a", 0.8034, 0.8902, 0.5881], ["O", "1a", 0.8086, 0.4107, 0.0766]]}}, "values": {"formation_energy_eV_per_atom": -2.434, "energy_above_hull_meV_per_atom": 104, "cohesive_energy_eV_per_atom": 5.65, "band_gap_eV": 0.7, "density_g_per_cm3": 7.4, "volume_Å3_per_atom": 14.02, "magnetic_order": "none", "formation_energy_with_spin_orbit_eV_per_atom": -2.373, "band_gap_with_spin_orbit_eV": 0.76, "dimensions_of_bonding": 3, "is_polar": true, "nearest_neighbours_Å": {"Ti–O": 1.73, "Pb–O": 2.42}, "neighbours": {"Pb1": "7 O at 2.42 to 3.06 Å and 2 Ti at 3.33 and 3.34 Å [1 more O at 3.47 Å]", "Pb2": "7 O at 2.43 to 3.03 Å and 4 Ti at 3.35 to 3.45 Å [1 more O at 3.47 Å]", "Pb3, Pb4 and Pb5": "8 O at 2.46 to 2.82 Å", "Ti1 and Ti4": "4 O at 1.74 to 1.94 Å and 4 Pb at 3.33 to 3.39 Å", "Ti2, Ti3 and Ti5": "5 O (1 at 1.73 to 1.74 and 4 at 1.95 to 2.01 Å) [TiO₅ square pyramid]", "O1, O5 and O8": "1 Ti at 1.73 to 1.75 Å and 4 Pb at 2.70 to 3.01 Å", "O2, O3, O4, O6, O7, O9, O10, O12 and O13": "2 Ti at 1.89 to 2.01 Å (149 to 156° apart) and 2 Pb at 2.42 to 2.59 Å", "O11 and O14": "1 Ti at 1.73 to 1.74 Å and 3 Pb at 2.76 to 2.82 Å"}, "shortest_distances_of_other_pairs_Å": {"Pb–Pb": 3.39, "Ti–Ti": 3.77}, "lowest_mixture_of_other_formulas": [{"formula": "PbTiO3", "space_group": "P4mm", "share_of_atoms": 0.729, "formation_energy_eV_per_atom": -2.544, "structure_is_from": "the Materials Project"}, {"formula": "PbTi3O7", "space_group": "P2_1/m", "share_of_atoms": 0.229, "formation_energy_eV_per_atom": -2.979, "structure_is_from": "the Materials Project"}, {"formula": "Pb", "share_of_atoms": 0.042}], "energy_above_that_mixture_meV_per_atom": 104}, "notes_on_the_results": {"notes": ["Through their 7 O, Pb1 and Pb2 each share faces with 3 Pb, edges with 1 Pb and 2 Ti, and corners with 4 Pb and 6 Ti. Through their 8 O, Pb3 to Pb5 each share faces with 4 Pb, edges with 4 Ti, and corners with 4 Pb and 4 Ti. Through their 4 O, Ti1 and Ti4 each share edges with 2 Pb, and corners with 6 Pb and 3 Ti (Ti–O–Ti 150 to 156°). Through their 5 O, Ti2, Ti3 and Ti5 each share edges with 4 Pb, and corners with 4 Pb and 4 Ti (Ti–O–Ti 149 to 156°).", "No moments survive from a start with parallel spins.", "Whether the band gap is direct is left open, since the calculated cell is nearly 5 copies of a smaller one, whose bands it folds together.", "At its size, the gap in r²SCAN is typically 20 to 40% too narrow, by our tests, and can be under half the real one."]}, "run_times": {"relaxation_and_ground_state": ["The learned potential PET-MAD, first guess at the structure, which DFT may not use (24 atoms): 15 s on 4 vCPUs (Intel Xeon).", "r²SCAN single point (24 atoms, 32 k-points, spin-polarised): 42 s on 4 vCPUs (Intel Xeon 6975P-C).", "r²SCAN single point, 2 runs (24 atoms): 10 s (40 k-points) and 19 s (144 k-points) on 16 vCPUs (AMD EPYC).", "r²SCAN relaxation, 2 runs (24 atoms): 31 s (32 k-points, 9 steps) and 35 s (60 k-points, 4 steps) on 16 vCPUs (Intel Xeon).", "r²SCAN relaxation (24 atoms, 120 k-points, 2 steps): 4 s on one H100 GPU.", "r²SCAN single point with band energies, 2 runs (24 atoms, 75 k-points): 25 s (bands at 68 k-points) and 50 s (bands at 238 k-points) on 16 vCPUs (AMD EPYC).", "r²SCAN+SOC single point with band energies (24 atoms, 40 k-points, bands at 14 k-points): 37 s on 16 vCPUs (AMD EPYC).", "Together these used 59 vCPU-minutes and 4 s of an H100."]}}